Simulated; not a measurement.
{"formula": "BaSrCa2Sb2O", "space_group": "I4mm", "property": "piezoelectric response", "method": {"name": "r²SCAN+rVV10, from the Berry phases and stresses of strained cells, the Born charges and the vibrations at Γ, at 0 K, with the response to a field in r²SCAN", "program": "dft", "known_error": "In our tests of r²SCAN on three crystals like wurtzite, d₃₃ was 2 to 20% from the measured one, and a soft crystal's coefficients, or those whose electrons' and atoms' parts largely cancel, can be much further off."}, "notes": ["The coefficients are the independent ones of one domain, in Voigt's notation, with x along a and y in the plane of a and b. e is for a held strain, and d for a free crystal. Both change sign in the inverted crystal.", "The values leave out spin–orbit coupling.", "The remaining notes are on the crystal's structure and ground state.", "Without spin–orbit coupling, a narrow gap in r²SCAN+rVV10 of a compound of Sb, Te, Hg or Tl can be too wide as well as too narrow.", "With spin–orbit coupling a gap in r²SCAN+rVV10 is usually too narrow, so it needn't be nearer the real one than the gap without."], "structure": {"cell": {"a": 4.823, "c": 17.336}, "sites": [["Ba", "2a", 0, 0, 0], ["Sr", "2a", 0, 0, 0.3303], ["Ca", "4b", 0, 0.5, 0.1719], ["Sb", "2a", 0, 0, 0.5415], ["Sb", "2a", 0, 0, 0.8003], ["O", "2a", 0, 0, 0.1794]], "relaxed_in": "r²SCAN+rVV10", "starting_structure": "a calculated one from the Open Quantum Materials Database"}, "values": {"largest_longitudinal_e_C_per_m2": 0.94, "largest_longitudinal_d_pC_per_N": 15.3, "largest_shear_d_pC_per_N": 15.7, "size_of_hydrostatic_d_pC_per_N": 7.4, "largest_longitudinal_g_mV_m_per_N": 94.5, "largest_thickness_coupling_k2_percent": 7.6, "largest_shear_thickness_coupling_k2_percent": 4.5, "largest_clamped_film_e31f_C_per_m2": 0.44, "largest_harvesting_figure_GPa": 1.2, "e_C_per_m2": {"e15": 0.1, "e31": 0.14, "e33": -0.94}, "d_pC_per_N": {"d15": 4.0, "d31": 3.9, "d33": -15.3}, "elastic_constants_GPa": {"C11": 93.6, "C12": 33.6, "C13": 23.7, "C33": 73.4, "C44": 24.7, "C66": 53.6}}, "ground_state": {"method": "r²SCAN+rVV10", "program": "dft", "energy_above_hull_meV_per_atom": 4, "magnetic_order": "none"}, "notes_on_the_results": {"notes": ["The longitudinal e is largest in size along c, at −0.94 C/m². Of that, +0.01 comes from the electrons with the atoms held, and −0.95 from the atoms' shifts, to which the vibration at 93 cm⁻¹ (59% Ba and 34% Sb, by kinetic energy) gives −0.68.", "A plate's most nearly longitudinal thickness vibration has a coupling k² of up to 7.6%, with the plate's normal along c. Along it, the static permittivity with the cell held is 16.6, and the stiffness against stretching is 73 GPa. A shear thickness vibration's k² is up to 4.5%, with the normal along (x, y, z) = (0.57, 0.00, 0.82). Its motion is along (x, y, z) = (0.80, 0.00, −0.60), with an e of 0.45 C/m² in size and a stiffness at zero field of 29.1 GPa. The static permittivity along that normal is 16.9.", "In a film that its substrate holds in the plane, the transverse coefficient e₃₁,f, which is the charge on its faces for a stretch in the plane, is up to 0.44 C/m² in size, with the film's normal along c. With that normal, e₃₁,f is +0.44 C/m² for any stretch in the plane. Of the +0.44, −0.01 comes from the electrons with the atoms held, and +0.45 from the atoms' shifts, which follow the vibration at 93 cm⁻¹ (59% Ba and 34% Sb, by kinetic energy). The harvesting figure e₃₁,f²/ε is up to 1.2 GPa, with the normal along c, where the film's relative permittivity is 17.9.", "In size, the largest longitudinal d is 15.3 pC/N, along c. The largest voltage coefficient g of a plate with electrodes on its faces, which is d over the free crystal's permittivity, both along its normal, is 94.5 mV m/N, along c. The largest shear coefficient of any cut is 15.7 pC/N in size, with the field along any direction 33° from c, and the shear in a plane that contains the field. The hydrostatic coefficient, which is the polarisation that an equal pressure on all sides gives, is 7.4 pC/N in size. For a field along the polar axis, in whichever sense gives the larger result, the least of the three principal strain coefficients is −3.9 pC/N."]}, "run_times": {"this_property": ["r²SCAN+rVV10 finite-difference Γ-point phonons with their ground state (7 atoms, 147 k-points): 67 s on 16 vCPUs (AMD EPYC).", "r²SCAN DFPT permittivity and Born charges with their ground state (7 atoms, 147 k-points, 588-point k-mesh for the density and further k-points of its own for the field's response): 48 s on 16 vCPUs (AMD EPYC).", "r²SCAN+rVV10 single point with Berry-phase polarisation, 5 runs (7 atoms, 10×10×10 k-mesh): 14 to 25 s each on 16 vCPUs (AMD EPYC), summing to 1.7 min.", "Together these used 58 vCPU-minutes."]}}